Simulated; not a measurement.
{"formula": "ZnSO4·7H2O", "space_group": "P2_12_12_1", "property": "the elastic constants, and the bulk, shear and Young's moduli", "method": {"name": "small strains, starting from the crystal as relaxed in vdW-DF-cx", "program": "VASP 6.6.1", "run_in": "vdW-DF-cx", "as_run": ["VASP strained the relaxed crystal, in vdW-DF-cx."], "in_general": "The cell is strained slightly along each independent direction, its atoms are relaxed, and the elastic constants are read from the stresses, in the ground state's own method and magnetic order. The moduli are Hill's means for a dense polycrystal at 0 K. They say how a perfect crystal gives at first, and nothing of when it yields or breaks. Our DFT code, VASP or ABINIT gives the forces and stresses, and our own scripts fit the constants to them. Outside our DFT code they also relax the atoms, and they correct VASP's stress for its cutoff.", "caveats": ["The moduli of chains, molecules or separate atoms can depend strongly on how dispersion forces are treated. In our tests on seven such crystals, rVV10 multiplied r²SCAN's bulk modulus by 1.0 to 2.1, most in a noble gas and least in those with hydrogen bonds."]}, "notes": ["VASP strained the relaxed crystal, in vdW-DF-cx.", "The moduli of chains, molecules or separate atoms can depend strongly on how dispersion forces are treated. In our tests on seven such crystals, rVV10 multiplied r²SCAN's bulk modulus by 1.0 to 2.1, most in a noble gas and least in those with hydrogen bonds."], "structure": {"cell": {"a": 6.69, "b": 11.839, "c": 12.021}, "sites": [["Zn", "4a", 0.0387, 0.0828, 0.3953], ["H", "4a", -0.0171, 0.5153, 0.3664], ["H", "4a", 0.0169, 0.8974, 0.5266], ["H", "4a", 0.0268, 0.6379, 0.8872], ["H", "4a", 0.0487, 0.5661, 0.4826], ["H", "4a", 0.1014, 0.2669, 0.2758], ["H", "4a", 0.135, 0.7652, 0.1992], ["H", "4a", 0.0929, 0.9054, -0.0045], ["H", "4a", 0.2295, 0.5829, 0.9389], ["H", "4a", 0.1666, 0.7786, 0.9638], ["H", "4a", 0.1991, 0.88, 0.4444], ["H", "4a", 0.1865, 0.4211, 0.7249], ["H", "4a", 0.1983, 0.9194, 0.7227], ["H", "4a", 0.243, 0.5452, 0.6805], ["H", "4a", 0.2555, 0.9525, 0.2465], ["S", "4a", 0.0014, 0.222, 0.8246], ["O", "4a", -0.0022, 0.2433, 0.3305], ["O", "4a", 0.0163, 0.3485, 0.8254], ["O", "4a", 0.0618, 0.4985, 0.4347], ["O", "4a", 0.0714, 0.1756, 0.9323], ["O", "4a", 0.0675, 0.9189, 0.4524], ["O", "4a", 0.1109, 0.6323, 0.955], ["O", "4a", 0.1308, 0.177, 0.7312], ["O", "4a", 0.2089, 0.687, 0.6959], ["O", "4a", 0.1901, 0.0283, 0.2424], ["O", "4a", 0.1898, 0.8602, 0.9507], ["O", "4a", 0.2408, 0.5373, 0.1664]], "relaxed_in": "vdW-DF-cx", "starting_structure": "a measured one from the Crystallography Open Database"}, "values": {"bulk_modulus_in_GPa": 27, "shear_modulus_in_GPa": 12, "Young's_modulus_in_GPa": 31}, "notes_on_the_results": {"notes": ["Elastic constants in GPa (atoms relaxed under strains of about 1%, x along a and y in the plane of a and b): C₁₁ = 40.1, C₁₂ = 22.0, C₁₃ = 21.5, C₂₂ = 44.3, C₂₃ = 20.3, C₃₃ = 36.4, C₄₄ = 12.2, C₅₅ = 11.4, C₆₆ = 19.1.", "A polycrystal, by Hill's mean: bulk modulus 27.5 GPa, shear modulus 11.9 GPa, Young's modulus 31.2 GPa, Poisson's ratio 0.31."]}, "run_times": {"this_calculation": ["The learned potential PET-OMat, finite-difference Hessian to precondition DFT's relaxation, 7 runs (108 atoms): 62 s to 1.8 min each on 4 vCPUs (AMD EPYC), summing to 11 min.", "VASP, vdW-DF-cx relaxation in a fixed cell for the elastic constants, 7 runs (108 atoms, 24 k-points): from 39 min (4 steps) to 1.9 h (8 steps) on 32 vCPUs (AMD EPYC), summing to 8.8 h.", "Together these used 281 vCPU-hours."]}}